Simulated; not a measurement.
{"formula": "WO3", "space_group": "P4/nmm", "property": "core-level binding energy in X-ray photoemission", "of": {"line": "O 1s"}, "method": {"name": "HSE06 without the valence electrons' spin–orbit coupling, with a core electron taken out of one atom in a supercell of 64 atoms, and the valence electrons relaxed (ΔSCF)", "program": "dft", "known_error": "In our tests without moments, this calculation in HSE06 missed 25 measured lines of B to Ti by 0.45 eV on average, mostly on the low side."}, "notes": ["The hole leaves the supercell charged. The DFT code adds 0.38 eV for its periodic images, with the electrons' permittivity of 4.2 to 6.6 that it gives in r²SCAN.", "Counted from the valence band's top, an energy tells as much of that top as of the atom's charge, and a spectrum that is counted from the Fermi level would lie higher.", "The sites of O are numbered as the structure lists them, and a value without a site is the mean over its atoms.", "The energies are the calculation's own, with no measured line to set their scale. In the supercell, the DFT code's search for a lower state of the electrons was off. Satellites, vibrations and surfaces are left out.", "The remaining notes are on the crystal's structure and ground state.", "A real form can lie above another if it is made at high pressure or temperature. DFT can also misrank two forms, as r²SCAN puts rutile above anatase, and hcp Co above bcc."], "caution": "The crystal's structure or ground state is in some doubt; see the notes after the results.", "structure": {"origin_choice": 2, "cell": {"a": 5.3, "c": 3.97}, "sites": [["W", "2c", 0.25, 0.25, 0.0702], ["O", "2c", 0.25, 0.25, 0.5083], ["O", "4d", 0, 0, 0]], "relaxed_in": "r²SCAN", "starting_structure": "a calculated one from the Materials Project"}, "values": {"binding_energy_from_the_valence_band_top_eV": 527.09, "binding_energy_from_the_valence_band_top_by_site_eV": {"O1": 527.3, "O2": 526.99}, "counted_from": "the valence band's top"}, "ground_state": {"method": "r²SCAN", "program": "dft", "energy_above_hull_meV_per_atom": 10, "magnetic_order": "none"}, "notes_on_the_results": {"notes": ["The same calculation in plain r²SCAN gives a mean of 528.43 eV. Part of that difference is the core's own, and alike in all of the element's crystals.", "The remaining notes are on the crystal's structure and ground state.", "The crystal lies 10 meV per atom above another structure of this formula, a measured one (COD 2106293) in space group P-1.", "At its size, the gap in r²SCAN is typically 20 to 40% too narrow, by our tests, and can be under half the real one."]}, "run_times": {"this_property": ["HSE06 single point (8 atoms, 64 k-points): 9 s on 16 vCPUs (AMD EPYC).", "r²SCAN DFPT permittivity and Born charges with their ground state (8 atoms, 300 k-points, further k-points of its own for the field's response): 25 s on 16 vCPUs (AMD EPYC).", "pydefect, image-charge correction: 2 s on 4 vCPUs (Intel Xeon).", "HSE06 ΔSCF core-level binding energy from a ground state and a spin-polarised core-hole run, 2 runs (64 atoms, 2×2×2 k-mesh): 6.8 to 17 min each on 32 vCPUs (AMD EPYC).", "r²SCAN single point (8 atoms, 64 k-points): 5 s on 4 vCPUs (AMD EPYC).", "r²SCAN ΔSCF core-level binding energy from a ground state and a spin-polarised core-hole run, 2 runs (64 atoms, 2×2×2 k-mesh): 40 to 50 s each on 16 vCPUs (AMD EPYC).", "Together these used 13 vCPU-hours."]}}